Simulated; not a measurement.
{"formula": "Cu2FeF6", "space_group": "P2_1/c", "property": "refractive index and optical absorption", "method": {"name": "r²SCAN+U by independent particles, moved to HSE06's gap, without excitons, local fields, phonons or spin–orbit coupling", "program": "dft", "known_error": "We have no test on magnets, and in our tests on 54 other crystals with direct gaps over 1.2 eV, it missed the refractive index measured below the gap by 3% on average."}, "notes": ["HSE06 can hold up moments and open a false gap in a compound that is really a metal, as many with one d electron or a mixed valence are.", "The onsets share the error of HSE06's gap. In our tests on 44 magnetic insulators of 3d metals, HSE06 missed the measured gap, mostly an edge of absorption, by 0.7 eV on average, and was usually too wide.", "The remaining notes are on the crystal's structure and ground state.", "r²SCAN+U can choose the wrong magnetic order, or give one to a crystal that really has none.", "With a U, an order of the d orbitals can distort a crystal far more than it really does."], "caution": "Some of these results are doubtful; see the notes after them.", "values": {"refractive_index_at_long_wavelengths": 2.06, "electronic_permittivity": 4.27, "refractive_index_at_589_nm": 0.38, "refractive_index_at_589_nm_by_polarisation": {"at 53° from c": 0.0, "along b": 0.0, "at 20° from a": 1.13}, "birefringence_at_long_wavelengths": 0.506, "birefringence_at_589_nm": 1.128, "abbe_number": null, "onset_of_direct_absorption_at_1_per_μm_eV": 1.48, "onset_above_band_gap_eV": 0.0, "onset_of_direct_absorption_at_10_per_μm_eV": 1.51, "direct_absorption_at_589_nm_per_μm": 0, "efficiency_of_an_ideal_solar_cell_0.5_μm_thick_by_direct_absorption_percent": 25.1}, "structure": {"cell": {"a": 5.726, "b": 4.566, "c": 10.133, "beta": 123.42}, "sites": [["Cu", "4e", 0.3225, 0.0026, 0.8209], ["Fe", "2a", 0, 0, 0], ["F", "4e", 0.0245, 0.7425, 0.1657], ["F", "4e", 0.318, 0.2483, 0.1711], ["F", "4e", 0.3373, 0.6898, 0.4992]], "relaxed_in": "r²SCAN+U (U = 2.5 eV on Fe)", "starting_structure": "a calculated one from the Alexandria database"}, "ground_state": {"method": "r²SCAN+U", "program": "dft", "energy_above_hull_meV_per_atom": 60, "magnetic_order": "antiferromagnetic", "kind_of_order_is_decided_in_this_method": false}, "notes_on_the_results": {"notes": ["Every transition is moved up by 1.17 eV, which makes the least direct gap 1.48 eV, as in HSE06. That is also its band gap.", "The transition across r²SCAN+U's least direct gap is weak: its Kane energy 2|p|²/m is 0.03 eV, as a mean over polarisations. Several states lie at each end, and the Kane energy is summed over those at one end. No transition at that point up to 3.0 eV higher has a mean Kane energy of 1 eV. But absorption is strong just above that gap, so the transition across the least direct gap doesn't describe the edge.", "The polarisations' onsets lie close together: their spread, from where one reaches 1 per μm to where all do, is 0.01 eV.", "Up to 8 eV, the mean ε₂, smoothed by 0.1 eV, has peaks of 12 at 1.7 eV, 1.1 at 2.8 eV and 1.2 at 7.0 eV.", "Light of 589 nm lies above the direct gap, so the index there is the real part of a complex one, which we haven't tested and which can change fast with the wavelength. The mean index rises by 0.7259 from 656 to 486 nm, for an Abbe number of -0.9, which doesn't count, since the crystal absorbs at or near those wavelengths.", "The mean indices, the absorption, its onsets and the efficiency are from n and k averaged over the three principal polarisations, whose permittivities are the eigenvalues of the complex tensor. The electronic permittivity is the mean of those eigenvalues in the static limit, and so needn't be the mean index squared. At 589 nm the three polarisations have indices of 0.00, 0.00 and 1.13, and coefficients 4πk/λ of 36, 16 and under 0.01 per μm. Where the polarisations differ much, a real film or powder can be far from their mean, depending on its grains' size and orientation. For the first and second polarisations, ε₁ is negative, with next to no ε₂, so no transition absorbs that light and it is reflected. The index, which is the real part of a complex one, is then nearly zero. The coefficient only says how fast the light dies away inside the crystal, and counts as zero in the mean. Strong transitions at lower photon energies push at least one polarisation's ε₁ near or below zero there. Local fields and those transitions' lifetimes would move and weaken that resonance, so the values at this wavelength are only rough.", "Sunlight (AM1.5G) offers 29.6 mA/cm² above the band gap of 1.48 eV, of which a film 500 nm thick on a mirror, with no reflection at its front, absorbs 23.2. With only the radiative loss of a perfect absorber with that gap, a film's efficiency would be 25.1%. That is as uncertain as the absorption near the edge.", "At photon energies where a polarisation has a negative ε₁ and an ε₂ under 0.05, it reflects light and hardly absorbs it, so its k counts as zero in the absorption, the onsets and the efficiency. That holds for a uniform film, and for these smeared lines, which have no far tails. Lines with tails could absorb much of that light, and so could a film of very fine grains, unless all three ε₁ are negative. Counting that k would raise the efficiency from 25.1 to 31.4%.", "The shift exceeds the gap that it corrects, so the strength of the absorption near the edge is uncertain. Where that absorption is strong, the index is uncertain too, even at long wavelengths. In a magnet one shift for all transitions is crude, and those within an ion's own shell, which colour many such crystals, are missing.", "The remaining notes are on the crystal's structure and ground state.", "The crystal's relaxation began in space group Pnnm with 18 atoms in the primitive cell, and didn't keep that symmetry.", "The magnetic order is undecided, since the lowest states are too close to rank with confidence.", "The gap depends on the order: in r²SCAN+U and on the same k-points, another state, with a net moment of 6.0 μB per formula unit, has a gap that is 0.07 eV narrower.", "The crystal has moments on Cu, which has no U, and in our tests on such compounds the gap in r²SCAN+U was typically a third of HSE06's."]}, "run_times": {"this_property": ["HSE06 single point with band energies (72 atoms, 6 k-points, bands at 1 k-point, spin-polarised): 3.6 min on 32 vCPUs (AMD EPYC).", "r²SCAN+U single point with independent-particle optics (72 atoms, 64 k-points, 16-point k-mesh for the optics, 621 bands, k·p interpolation between the k-points, spin-polarised): 7.0 min on 16 vCPUs (AMD EPYC).", "r²SCAN+U single point with independent-particle optics (72 atoms, 64 k-points, 1 k-point for the optics, 121 empty bands, spin-polarised): 30 min on 16 vCPUs (AMD EPYC).", "Together these used 12 vCPU-hours."]}}